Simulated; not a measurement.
{"formula": "Li3TlCl6", "space_group": "R3", "property": "orbital make-up of the electronic states", "method": {"name": "r²SCAN, with Löwdin's projections of the states", "program": "our DFT code", "known_error": "In our tests on 61 crystals, our DFT code and VASP agreed within 0.05 eV on a centre and 1 point on a share nine times in ten, but another choice of orbitals often changes a share by 10 to 60% of itself, and typically moves a centre by 0.1 eV, or by 0.3 for an early metal's d and 0.7 for a metal's p."}, "notes": ["Our DFT code projects the states on free atoms' orbitals, made orthogonal by Löwdin's method, and our own script averages over energy, so counts and shares are approximate.", "A shell's centre is the mean energy of the middle 80% of its filled states, over all its element's atoms, and its marks are the means around their 10% and 90% points. Its count includes its share of the bonds, so a formally empty shell has one too.", "Energies are from the valence-band top, and states are counted down to −17 eV. A shell may have gaps between its marks, so its centre is a mean and needn't be a level. Weight in a distant band can pull a mark far out, and the centre too.", "The shares of the highest filled and the lowest empty state are means over any states that are degenerate with them. Those within 0.3 eV can differ, since a flatter band nearby can outweigh that state.", "The rest of the states lies in shells that aren't named, such as most elements' outer s, or in no orbital, as between the atoms. Most metals' empty p shells aren't projected on, so their neighbours' counts and shares take in part of that weight.", "These states are calculated without spin–orbit coupling, which would split Tl 6p.", "The remaining notes are on the crystal's structure and ground state.", "The gap of a halide in r²SCAN is typically 25 to 35% too narrow, by our tests."], "structure": {"cell": {"a": 6.445, "c": 17.718}, "sites": [["Li", "3a", 0, 0, 0], ["Li", "3a", 0, 0, 0.2035], ["Li", "3a", 0, 0, 0.4979], ["Tl", "3a", 0, 0, 0.6916], ["Cl", "9b", 0.0031, 0.3129, 0.097], ["Cl", "9b", 0.008, 0.6886, 0.5956]], "relaxed_in": "r²SCAN", "starting_structure": "a calculated one from the Alexandria database"}, "values": {"filled_shells": {"Tl 6s": {"electrons_per_atom": 1.0, "centre_eV": -5.42, "lower_mark_eV": -11.6, "upper_mark_eV": -4.7}, "Tl 6p": {"electrons_per_atom": 1.3, "centre_eV": null, "lower_mark_eV": null, "upper_mark_eV": -1.6}, "Cl 3p": {"electrons_per_atom": 5.6, "centre_eV": -1.15, "lower_mark_eV": -2.8, "upper_mark_eV": -0.2}}, "shares_within_0.3_eV_of_the_valence_band_top_percent": {"Cl 3p": 98, "the rest": 2}, "shares_within_0.3_eV_of_the_conduction_band_bottom_percent": {"Cl 3p": 49, "Tl 6s": 44, "the rest": 6}, "shares_of_the_highest_filled_state_percent": {"Cl 3p": 99, "the rest": 1}, "shares_of_the_lowest_empty_state_percent": {"Cl 3p": 43, "Tl 6s": 40, "the rest": 17}}, "ground_state": {"method": "r²SCAN", "program": "our DFT code", "energy_above_hull_meV_per_atom": 11, "magnetic_order": "none"}, "notes_on_the_results": {"notes": ["Part of Tl 6p lies far down, among the s bands, which pull its lower mark down to −13.6 eV, and can pull its centre too, which comes out at −6.43 eV, so neither is given as a value."]}, "run_times": {"this_property": ["Our DFT code, r²SCAN single point with density of states (10 atoms, 5×5×5 k-mesh, 11×11×11 k-mesh for the density of states): 32 s on 16 vCPUs (Intel Xeon)."]}}